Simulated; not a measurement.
{"formula": "ZrCuSiAs", "space_group": "P4/nmm", "property": "surface energy and work function", "of": {"face": "(1 0 0)", "termination": "ZrCuSiAs, with ZrCuSiAs at 1.82 Å beneath it as cut"}, "method": {"name": "r²SCAN on a slab", "program": "dft", "known_error": "In our r²SCAN tests, work functions were 0.2 eV too low on average and up to 0.7 (37 faces of 16 crystals), and five elements' mean surface energies within 21% of measurement; compounds' are untested."}, "notes": ["The surface stress is rough: in our test on one face of a metal, it went from 0.8 to 1.9 N/m with the mesh and the thickness.", "The cut breaks 11.3 Zr–As (2.77 Å), 5.6 Cu–As (2.50 Å), 5.6 Cu–Cu (2.58 Å), 5.6 Si–Si (2.58 Å), 5.6 Zr–Cu (3.26 Å), 5.6 Zr–Si (2.82 Å) and 5.6 Zr–Zr (3.65 Å) bonds per nm², for the two new faces together.", "The slab is bare and stoichiometric. A learned potential (PET-OMat) chose its cut and starting positions, from which r²SCAN relaxed it. A reconstruction may have been missed, and no other thickness was tried."], "values": {"surface_energy_J_per_m2": 1.75, "work_function_eV": 4.48, "tensile_surface_stress_averaged_over_directions_N_per_m": 1.3, "outer_atoms_move_out_from_slab_middle_A": {"Si": -0.12, "As": 0.22, "Zr": -0.21, "Cu": -0.17}}, "structure": {"origin_choice": 2, "cell": {"a": 3.65, "c": 9.707}, "sites": [["Zr", "2c", 0.25, 0.25, 0.2785], ["Cu", "2a", 0.75, 0.25, 0], ["Si", "2b", 0.75, 0.25, 0.5], ["As", "2c", 0.25, 0.25, 0.8245]], "relaxed_in": "r²SCAN", "starting_structure": "a calculated one from the Materials Project", "slab": {"atoms": 24, "thickness_A": 10.9, "surface_cell": {"a": 3.65, "b": 9.71, "gamma": 90.0}}}, "ground_state": {"method": "r²SCAN", "program": "dft", "energy_above_hull_meV_per_atom": 14, "magnetic_order": "none"}, "run_times": {"this_property": ["The learned potential PET-OMat, first guess at the structure, which DFT may not use (8 atoms): 7 s on 4 vCPUs (Intel Xeon).", "The learned potential PET-OMat, screening and relaxations of candidate slabs, 4 runs (at most 112 atoms): from 18 s (1 face) to 2.0 min (12 faces) on 16 vCPUs (AMD EPYC), summing to 4.3 min.", "r²SCAN relaxation in a fixed cell (32 atoms, 30 k-points, cell with vacuum, 5 steps): 4 s on one H100 GPU.", "r²SCAN relaxation in a fixed cell (16 atoms, 100 k-points, cell with vacuum, 4 steps): 43 s on 4 vCPUs (Intel Xeon 6975P-C).", "r²SCAN relaxation in a fixed cell (24 atoms, 40 k-points, cell with vacuum, 5 steps): 37 s on 16 vCPUs (AMD EPYC).", "r²SCAN single point, 5 runs: from 17 s (8 atoms, 1,575 k-points) to 85 s (32 atoms, 75 k-points, cell with vacuum) on 4 vCPUs, summing to 3.9 min.", "r²SCAN single point (24 atoms, 90 k-points, cell with vacuum): 35 s on 16 vCPUs (AMD EPYC).", "Together these used 1.8 vCPU-hours and 4 s of an H100.", "These runs were for 3 cuts of its faces together."]}}